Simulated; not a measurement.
{"series": "Responses to fields and strains: HfO2 with n Ba on cation sites and n anion vacancies, in a cell of 32 formula units, as a (001) film at 0% strain", "what_changes": "the number n", "about": "These values are gathered from the members' own records, and the series may have further members that aren't given here. A pair of members is compared in the methods that have both. The methods disagree on it if two put it in opposite orders, each by more than any stated margin, and it's otherwise too close to tell if one is within that margin. Signs are counted likewise. A percentage is null where the mean size is within the margin. Agreement between methods doesn't show that they're right.", "quantities": [{"quantity": "the polar phase's static permittivity normal to the film", "methods_and_checks": ["DFT, for one domain at 0 K, from structures that the learned potential PET-MAD proposed. Each functional has its own relaxations. Against measurements, the static permittivity of stress-free cells in r²SCAN+rVV10 had errors of −31 to +145% (8 values) in HfO2 and its alloys and −11 to +27% (6 values) in ZrO2 and its alloys."], "members": [{"member": "n = 0 (Hf32O64)", "r²SCAN+rVV10": 21.3, "r²SCAN": 22.0, "PBEsol": 22.2, "LDA": 20.9}, {"member": "n = 1 (Hf31BaO63)", "r²SCAN+rVV10": 22.2, "r²SCAN": 23.0, "PBEsol": 23.2, "LDA": 21.9}, {"member": "n = 2 (Hf30Ba2O62)", "r²SCAN+rVV10": 23.2, "r²SCAN": 24.1, "PBEsol": 24.3, "LDA": 22.9}], "agreement": {"margin": 0.2, "all methods": {"on_each_member's_sign": {"agree": 3, "disagree": 0}, "on_each_pair's_order": {"agree": 3, "disagree": 0}}, "r²SCAN against r²SCAN+rVV10": {"on_each_member's_sign": {"agree": 3, "disagree": 0}, "on_each_pair's_order": {"agree": 3, "disagree": 0}, "mean_difference": 0.8, "mean_absolute_difference_as_percent_of_the_mean_size": 3.6, "mean_absolute_difference_in_changes_between_members_as_percent_of_their_mean_size": 10.5}, "PBEsol against r²SCAN+rVV10": {"on_each_member's_sign": {"agree": 3, "disagree": 0}, "on_each_pair's_order": {"agree": 3, "disagree": 0}, "mean_difference": 1.0, "mean_absolute_difference_as_percent_of_the_mean_size": 4.5, "mean_absolute_difference_in_changes_between_members_as_percent_of_their_mean_size": 10.5}, "LDA against r²SCAN+rVV10": {"on_each_member's_sign": {"agree": 3, "disagree": 0}, "on_each_pair's_order": {"agree": 3, "disagree": 0}, "mean_difference": -0.333, "mean_absolute_difference_as_percent_of_the_mean_size": 1.5, "mean_absolute_difference_in_changes_between_members_as_percent_of_their_mean_size": 5.3}}}, {"quantity": "the polar phase's e33, in C/m²", "methods_and_checks": ["DFT, for one domain at 0 K, from structures that the learned potential PET-MAD proposed. Each functional has its own relaxations. Signs are for an axis along the polarisation, as counted from the fluorite structure. This quantity wasn't checked against measurements in HfO2 or ZrO2."], "members": [{"member": "n = 0 (Hf32O64)", "r²SCAN+rVV10": -1.4, "r²SCAN": -1.28, "PBEsol": -1.34, "LDA": -1.47}, {"member": "n = 1 (Hf31BaO63)", "r²SCAN+rVV10": -1.41, "r²SCAN": -1.29, "PBEsol": -1.35, "LDA": -1.51}, {"member": "n = 2 (Hf30Ba2O62)", "r²SCAN": -1.36, "PBEsol": -1.43, "LDA": -1.61}]}, {"quantity": "the polar phase's d33 with its plane clamped, in pm/V", "methods_and_checks": ["DFT, for one domain at 0 K, from structures that the learned potential PET-MAD proposed. Each functional has its own relaxations. Signs are for an axis along the polarisation, as counted from the fluorite structure. This quantity wasn't checked against measurements in HfO2 or ZrO2."], "members": [{"member": "n = 0 (Hf32O64)", "r²SCAN+rVV10": -3.42, "r²SCAN": -3.11, "PBEsol": -3.42, "LDA": -3.64}, {"member": "n = 1 (Hf31BaO63)", "r²SCAN+rVV10": -3.71, "r²SCAN": -3.37, "PBEsol": -3.7, "LDA": -4.02}, {"member": "n = 2 (Hf30Ba2O62)", "r²SCAN": -3.94, "PBEsol": -4.34, "LDA": -4.7}]}, {"quantity": "the tetragonal phase's static permittivity normal to the film, with its fourfold axis in the film's plane", "methods_and_checks": ["DFT, for one domain at 0 K, from structures that the learned potential PET-MAD proposed. Each functional has its own relaxations. Against measurements, the static permittivity of stress-free cells in r²SCAN+rVV10 had errors of −31 to +145% (8 values) in HfO2 and its alloys and −11 to +27% (6 values) in ZrO2 and its alloys."], "members": [{"member": "n = 0 (Hf32O64)", "r²SCAN+rVV10": 127.6, "r²SCAN": 194.8, "PBEsol": 144.3, "LDA": 93.1}, {"member": "n = 1 (Hf31BaO63)", "note": "In every method the tetragonal cell has distorted with the cell's own period, and only 29 to 44% of the Hf and Zr that could have eight bonds keep them. That can halve its permittivity.", "r²SCAN+rVV10": 32.6, "r²SCAN": 34.6, "PBEsol": 34.8, "LDA": 32.5}, {"member": "n = 2 (Hf30Ba2O62)", "note": "In every method the tetragonal cell has distorted with the cell's own period, and only 31 to 36% of the Hf and Zr that could have eight bonds keep them. That can halve its permittivity.", "r²SCAN+rVV10": 28.9, "r²SCAN": 30.4, "PBEsol": 30.6, "LDA": 28.8}], "agreement": {"margin": 0.9, "all methods": {"on_each_member's_sign": {"agree": 3, "disagree": 0}, "on_each_pair's_order": {"agree": 3, "disagree": 0}}, "r²SCAN against r²SCAN+rVV10": {"on_each_member's_sign": {"agree": 3, "disagree": 0}, "on_each_pair's_order": {"agree": 3, "disagree": 0}, "mean_difference": 23.6, "mean_absolute_difference_as_percent_of_the_mean_size": 37.4, "mean_absolute_difference_in_changes_between_members_as_percent_of_their_mean_size": 66.6}, "PBEsol against r²SCAN+rVV10": {"on_each_member's_sign": {"agree": 3, "disagree": 0}, "on_each_pair's_order": {"agree": 3, "disagree": 0}, "mean_difference": 6.87, "mean_absolute_difference_as_percent_of_the_mean_size": 10.9, "mean_absolute_difference_in_changes_between_members_as_percent_of_their_mean_size": 15.2}, "LDA against r²SCAN+rVV10": {"on_each_member's_sign": {"agree": 3, "disagree": 0}, "on_each_pair's_order": {"agree": 3, "disagree": 0}, "mean_difference": -11.6, "mean_absolute_difference_as_percent_of_the_mean_size": 18.4, "mean_absolute_difference_in_changes_between_members_as_percent_of_their_mean_size": 34.9}}}, {"quantity": "the monoclinic phase's static permittivity normal to the film, with its long axis (when stress-free) along the film's normal and its twofold axis in the film's plane", "methods_and_checks": ["DFT, for one domain at 0 K, from structures that the learned potential PET-MAD proposed. Each functional has its own relaxations. Against measurements, the static permittivity of stress-free cells in r²SCAN+rVV10 had errors of −31 to +145% (8 values) in HfO2 and its alloys and −11 to +27% (6 values) in ZrO2 and its alloys."], "members": [{"member": "n = 0 (Hf32O64)", "r²SCAN+rVV10": 14.5, "r²SCAN": 14.9, "PBEsol": 15.2, "LDA": 14.5}, {"member": "n = 1 (Hf31BaO63)", "r²SCAN+rVV10": 15.1, "r²SCAN": 15.6, "PBEsol": 15.8, "LDA": 15.0}, {"member": "n = 2 (Hf30Ba2O62)", "r²SCAN+rVV10": 15.7, "r²SCAN": 16.2, "PBEsol": 16.5, "LDA": 15.6}], "agreement": {"margin": 0.2, "all methods": {"on_each_member's_sign": {"agree": 3, "disagree": 0}, "on_each_pair's_order": {"agree": 3, "disagree": 0}}, "r²SCAN against r²SCAN+rVV10": {"on_each_member's_sign": {"agree": 3, "disagree": 0}, "on_each_pair's_order": {"agree": 3, "disagree": 0}, "mean_difference": 0.467, "mean_absolute_difference_as_percent_of_the_mean_size": 3.1, "mean_absolute_difference_in_changes_between_members_as_percent_of_their_mean_size": 8.3}, "PBEsol against r²SCAN+rVV10": {"on_each_member's_sign": {"agree": 3, "disagree": 0}, "on_each_pair's_order": {"agree": 3, "disagree": 0}, "mean_difference": 0.733, "mean_absolute_difference_as_percent_of_the_mean_size": 4.9, "mean_absolute_difference_in_changes_between_members_as_percent_of_their_mean_size": 8.3}, "LDA against r²SCAN+rVV10": {"on_each_member's_sign": {"agree": 3, "disagree": 0}, "on_each_pair's_order": {"agree": 3, "disagree": 0}, "mean_difference": -0.0667, "mean_absolute_difference_as_percent_of_the_mean_size": 0.4, "mean_absolute_difference_in_changes_between_members_as_percent_of_their_mean_size": 8.3}}}]}